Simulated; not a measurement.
{"formula": "Sr2PtAgN", "space_group": "P4/mmm", "property": "optical response and colour of a metal", "method": {"name": "r²SCAN", "program": "dft", "known_error": "In our tests on 21 metals, its reflectance near 633 nm missed the measured one by 4 percentage points in the median, but by 19 to 28 in copper, TiN and AuAl₂, and in an earlier test by 38 in VN."}, "notes": ["The spectrum is that of independent particles, without local fields or spin–orbit coupling. The free electrons' damping isn't calculated, but taken as 0.1 eV. The transitions between bands are smeared by 0.1 eV, and their lifetimes, which would smooth peaks and dips, are left out.", "r²SCAN puts the filled d bands of Ag too high, so any transitions from them begin too low, in a true metal by some tenths of an eV.", "The lowest plasmon is taken as the first energy at which ε₁ rises through zero with an ε₂ under 2, or under 5 if that zero is sharp. The strongest peak of energy loss can lie far higher. Over 8 eV ε₁ often grazes zero, so the plasmon can be many eV wide, and another zero could have counted. Its energy hasn't been tested against measurement."], "structure": {"cell": {"a": 5.421, "c": 3.847}, "sites": [["Sr", "2e", 0, 0.5, 0.5], ["Pt", "1a", 0, 0, 0], ["Ag", "1c", 0.5, 0.5, 0], ["N", "1b", 0, 0, 0.5]], "relaxed_in": "r²SCAN", "starting_structure": "a calculated one from the Alexandria database"}, "values": {"unscreened_plasma_energy_of_free_electrons_eV": 4.0, "least_unscreened_plasma_energy_over_polarisations_eV": 3.23, "polarisation_of_plasmon_and_onset": "along c", "lowest_plasmon_eV": 11.67, "interband_onset_eV": null, "reflectance_percent": {"450 nm": 45, "550 nm": 43, "633 nm": 44, "650 nm": 44}, "permittivity_at_633_nm": {"ε1": -1.1, "ε2": 7.0}, "dip_in_reflectance": {"wavelength_nm": 580, "reflectance_percent": 41}, "interband_ε2": {"0.5 eV": 27, "0.75 eV": 19, "1 eV": 16, "1.25 eV": 9.5, "1.5 eV": 6.4, "2 eV": 6.4, "3 eV": 7.5, "5 eV": 2.7}, "plasmonic_quality_−ε1/ε2_at_633_nm": 0.15, "colour_CIELAB": {"L*": 71, "a*": 0, "b*": -2, "C*": 2}, "sunlight_absorbed_by_an_opaque_piece_percent": 50, "daylight_through_a_10_nm_film_percent": 45, "width_of_hyperbolic_range_eV": 0.0, "absorption_of_a_small_sphere_in_water_um2_per_um3": {"400 to 700 nm": 26, "700 to 1350 nm": 9.7}, "mean_interband_ε2_from_800_to_2500_nm": 15}, "ground_state": {"method": "r²SCAN", "program": "dft", "energy_above_hull_meV_per_atom": 75, "magnetic_order": "none"}, "notes_on_the_results": {"notes": ["A reflectance is a flat surface's at normal incidence, and the colour is that of its mirror reflection in daylight. They and ε are means over polarisations. The film is free-standing, and the sunlight is AM1.5G. The sphere is far smaller than the wavelength, and a value for a range is a mean over photon energy. The dip is the lowest clear local minimum from 390 to 750 nm, and its place is only rough.", "The crystal is so anisotropic that the film is calculated from the whole tensor of ε, and not from its mean. The film's value is the daylight that passes through flat grains which are much wider than the wavelength, averaged over all their orientations, for unpolarised light that falls face on. A single crystal 10 nm thick would pass 41 to 50%, depending on its orientation. A film whose grains are far smaller than its thickness would pass 45%, by Bruggeman's effective medium. We haven't tested either model of the grains against a measured film, and grains of a size between them can give a value outside both.", "The free electrons' plasma energy is 4.00 eV (3.2 across c and 5.2 along c). The plasmon is given for light polarised along c, where the crystal conducts best. That polarisation's ε₁ first rises through zero at 3.80 eV, but with an ε₂ of 2.4 that is too damped to count as a plasmon. With such a loss a zero counts only if its width is under a fifth of its energy, and this one's width is 1.67 eV. The lowest zero that is sharp, or has little loss, is the plasmon at 11.67 eV.", "Up to 8 eV, the mean ε₂ of the transitions between bands has local peaks of 3.6 at 5.7 eV and 4.0 at 7.1 eV. For light polarised along c, the ε₂ of the transitions between bands is already over 1 at 0.3 eV, the lowest energy that is looked at, so no onset is given. A clear window, in which it stays under 1 just above the plasmon, is looked for only where the plasmon lies under 5 eV.", "At 633 nm, by axis, ε is 3.9 + 6.8i across c and −11 + 7.3i along c. Depending on the polarisation, it reflects 29% across c and 74% along c, a contrast of 45 points.", "Between 0.5 and 5 eV, a small sphere of it in water absorbs with its most prominent peak at 4.61 eV, where its cross-section for each volume is 76 μm² per μm³ and ε is −0.55 + 4.2i for the polarisation that absorbs most. The sphere's plasmon needs ε₁ near −3.5 and a small ε₂.", "From 1.24 eV to 3.38 eV, ε₁ is negative for one polarisation and positive for another, and that is the widest of several such stretches. But to count as hyperbolic it has to be larger in size than ε₂ in both, and no such range is 0.05 eV wide. Within that stretch it comes nearest at 2.20 eV, where ε is 5.5 + 6.6i across c and −8.2 + 7.2i along c."]}, "run_times": {"this_property": ["r²SCAN single point with independent-particle optics (5 atoms, 504 k-points, 252-point k-mesh for the optics, 81 bands, k·p interpolation between the k-points): 36 s on 4 vCPUs (AMD EPYC)."]}}